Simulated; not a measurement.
{"formula": "KSb5S8", "space_group": "Pc", "property": "the band gap in LAK, TASK, mTASK or HLE17, semilocal stand-ins for a hybrid", "method": {"name": "a meta-GGA made for gaps, starting from the crystal as relaxed in r²SCAN+rVV10", "program": "VASP 6.6.1", "settings": {"functional": "TASK"}, "run_in": "TASK", "in_general": "Each meta-GGA is self-consistent on the ground state's structure and magnetic order, without spin–orbit coupling. Against measured gaps, our mean signed errors for s–p semiconductors and for insulators over 4.5 eV were: TASK +0.1 and −0.5 eV, mTASK +0.4 and +0.5, LAK −0.2 and −2.4, HLE17 −0.3 and −1.7, and r²SCAN −0.6 and −2.5. All were low for oxides with empty d shells, and TASK averaged −0.7 in oxides and fluorides. VASP gives the levels, and our own scripts find the band edges. Any check in GPAW calls Libxc through a wrapper of our own for LAK and HLE17, and makes some of its PAW files afresh."}, "values": {"band_gap_in_TASK_in_eV": 2.27, "excess_of_the_least_direct_gap_over_the_band_gap_in_TASK_in_eV": 0.01}, "structure": {"cell": {"a": 8.183, "b": 19.437, "c": 12.074, "beta": 131.16}, "sites": [["K", "2a", 0, 0.0507, 0], ["K", "2a", 0.0763, 0.441, 0.2703], ["Sb", "2a", 0.0549, 0.1294, 0.734], ["Sb", "2a", 0.2591, 0.2606, 0.2551], ["Sb", "2a", 0.2812, 0.2274, 0.5612], ["Sb", "2a", 0.4449, 0.3709, 0.0579], ["Sb", "2a", 0.4847, 0.0457, 0.4684], ["Sb", "2a", 0.5005, 0.4574, 0.7193], ["Sb", "2a", 0.6723, 0.1505, 0.2956], ["Sb", "2a", 0.68, 0.214, 0.0029], ["Sb", "2a", 0.8725, 0.2888, 0.8129], ["Sb", "2a", 0.9149, 0.3519, 0.5328], ["S", "2a", 0.0357, 0.1587, 0.2137], ["S", "2a", 0.0596, 0.4011, 0.8543], ["S", "2a", 0.077, 0.1105, 0.5429], ["S", "2a", 0.0961, 0.4606, 0.5517], ["S", "2a", 0.2483, 0.2781, 0.7317], ["S", "2a", 0.2973, 0.2243, 0.0818], ["S", "2a", 0.413, 0.0817, 0.9563], ["S", "2a", 0.4718, 0.4033, 0.2644], ["S", "2a", 0.513, 0.3423, 0.6034], ["S", "2a", 0.5118, 0.0355, 0.2797], ["S", "2a", 0.5509, 0.4927, 0.0547], ["S", "2a", 0.6286, 0.1972, 0.4648], ["S", "2a", 0.6517, 0.1661, 0.8058], ["S", "2a", 0.8562, 0.323, 0.0057], ["S", "2a", 0.8681, 0.0172, 0.6853], ["S", "2a", 0.914, 0.2936, 0.3518]], "relaxed_in": "r²SCAN+rVV10", "starting_structure": "a calculated one from the Materials Project"}, "notes_on_the_results": {"notes": ["Band gap in TASK, by VASP, on the structure that r²SCAN+rVV10 gave: 2.27 eV, indirect, from a point near k = (0.23, 0.08, 0.2) to a point near k = (0.18, 0.02, 0.15). At their nearest, the two edges' k-points lie 0.08 Å⁻¹ apart. The least direct gap is 2.28 eV, at a point near k = (0.23, 0.06, 0.14). Here k is in the reciprocal axes of the conventional cell.", "Band gap in r²SCAN+rVV10 itself, by our DFT code in the ground state: 1.77 eV, indirect, from a point near k = (0.26, 0, 0.16) to a point near k = (0.17, 0.03, 0.15)."]}, "run_times": {"this_calculation": ["VASP, TASK ground state and band-edge search (56 atoms, 8 k-points): 2.3 h on 16 vCPUs (AMD EPYC)."]}}